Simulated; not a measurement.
{"formula": "BaSrAm2O6", "space_group": "P2_1/m", "property": "magnetic ordering temperature, exchange couplings and magnons", "method": {"name": "r²SCAN fit to collinear orders' energies, with a classical Monte Carlo", "program": "The DFT code and UppASD 6.0.2", "known_error": "Our tests had too few crystals with such spins to give its error."}, "notes": ["The couplings are from the energies of collinear orders, with the relaxed crystal held. 26 runs were made, in cells of up to 40 atoms. The k-meshes have 32 to 60 points.", "The Curie–Weiss temperature is much rougher than an ordering temperature, and can have the wrong sign where couplings compete.", "With the same couplings, quantum spins S would have mean-field and Curie–Weiss temperatures (S + 1)/S times as large as these classical ones.", "An element's sites are numbered as they come in the structure.", "The remaining notes are on the crystal's structure and ground state.", "Rough estimates, from structures that learned potentials relaxed, put some other structures of this formula higher, and DFT didn't calculate them.", "Nearly all the compounds of Am from which the hull is built are copies of like elements' compounds, so a missing competing phase is likelier than usual.", "A partly filled 5f shell has several states in r²SCAN, and a calculation can end in one that is up to 0.1 eV per atom above the lowest, with another gap and another ranking of the magnetic orders. In our tests against measurement, r²SCAN bound trivalent americium too weakly, by about 0.8 eV for each Am atom, and tetravalent by 0.4. So it can make americium divalent where it really isn't.", "r²SCAN puts the filled 5f levels of americium too high and the empty ones too low, so the real gap may be much wider than r²SCAN's, as it was by 1.5 to 2 eV in our tests of three dioxides.", "r²SCAN can choose the wrong magnetic order, or give one to a crystal that really has none."], "caution": "The crystal's structure or ground state is in some doubt; see the notes after the results.", "structure": {"cell": {"a": 6.115, "b": 8.557, "c": 6.181, "beta": 89.84}, "sites": [["Ba", "2e", 0.0062, 0.25, 0.5311], ["Sr", "2e", 0.4903, 0.25, 0.0383], ["Am", "2a", 0, 0, 0], ["Am", "2d", 0.5, 0, 0.5], ["O", "2e", 0.5762, 0.25, 0.4559], ["O", "2e", 0.9032, 0.25, 0.9921], ["O", "4f", 0.2218, 0.0385, 0.2917], ["O", "4f", 0.2835, 0.0523, 0.7984]], "relaxed_in": "r²SCAN", "starting_structure": "a guess, made by putting other elements into another crystal's structure, with its cell estimated from like compounds, by learned potentials and a fit to DFT's volumes"}, "values": {"neel_temperature_K": null}, "ground_state": {"method": "r²SCAN", "program": "dft", "energy_above_hull_meV_per_atom": 14, "magnetic_order": "antiferromagnetic"}, "notes_on_the_results": {"notes": ["Because of the f moments of Am, none of the figures below is given as a value.", "They are fitted to E = −Σ J e·e over pairs of unit vectors, so a positive J favours parallel spins. There are 7 couplings, out to 6.1 Å, which take in those of longer bonds. Of the couplings, 4 are too small to tell from none, and taken as none. The fit has no separate term for 3 bonds within that reach, the shortest at 6.10 Å, so their couplings are either missing or taken in by others. The fit misses the energies by 2.0 meV per spin, where those energies span 99 meV per spin. So large a misfit could hide weak couplings that matter, so the results are rough. The spins are Am1 5.0 and Am2 5.0 μB, by the orders' net moments. Spin–orbit coupling is left out, and the functional describes the f moments of Am badly, so what follows may be far from the truth.", "The chief couplings in meV, each with the first atom's number of such neighbours and how their spins lie: Am1–Am2 +25.5 (2 at 4.35 Å, parallel), +20.4 (2 at 4.35 Å, parallel), −1.8 (2 at 6.10 Å, opposed).", "All of one atom's couplings add up to: Am1 +95.4, Am2 +95.4 meV. In such a sum each counts as positive where it favours this order. In the model, parallel spins lie 3.5 meV per spin above this order, with the structure held.", "In the model this order is stable against every small turn, so no spiral, canting or other order lies lower.", "In a classical Monte Carlo (UppASD) it orders at 216 K, against 369 K in mean field. The Curie–Weiss temperature is +342 K for these classical spins.", "Magnons, by UppASD's linear spin-wave theory without anisotropy: their band is 75 meV wide, and long waves travel at 3.6 km/s in the fastest direction and 0.92 in the slowest.", "The remaining notes are on the crystal's structure and ground state.", "The ground state's moments on americium are the spins alone, without the orbital moments that spin–orbit coupling brings. The real moments on americium, and their order, may be quite different, or they may vanish."]}, "run_times": {"this_property": ["r²SCAN single point, 26 runs (spin-polarised): from 22 s (20 atoms, 60 k-points) to 3.9 min (40 atoms, 36 k-points) on 16 vCPUs, summing to 45 min.", "UppASD, classical Heisenberg Monte Carlo temperature scan with the model's ground state and spin waves (4 spins and 12 couplings per cell, supercells of some thousands of spins): 40 s on 16 vCPUs (AMD EPYC).", "Together these used 12 vCPU-hours."]}}